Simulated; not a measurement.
{"formula": "TiIrAl", "space_group": "P6_3/mmc", "property": "relaxed structure and formation energy", "method": {"name": "r²SCAN", "program": "dft", "known_error": "On alloys and other crystals with few anions or none in our tests, it missed measured formation enthalpies by 0.05 eV per atom and volumes by 1.5% on average. Its competing phases and elements may have used any of our builds. Put on one zero, their energies agreed within 0.13 meV per atom in nine of ten, but about one magnetic run in fifty ended in another state."}, "notes": ["A learned potential took the relaxation's first steps, and DFT finished it. No distortion of lower symmetry was looked for, except any that an order of spins or orbitals brings, so the crystal may be unstable against one.", "The values with spin–orbit coupling rest on a further run, with no atom moved and the spins started along c. All the others leave it out.", "The hull is built from a list of measured and predicted phases of these elements, in the same method. Most of those were relaxed by a learned potential and then loosely by DFT, which in a few left the potential's cell as it was.", "In our tests the cohesive energies of 22 transition metals missed by 0.4 eV per atom on average, and a compound carries its elements' errors in proportion.", "The states at the Fermi level are averaged over about 0.1 eV.", "The formation energy is relative to ω-Ti (lower in r²SCAN than its usual form), fcc Ir and fcc Al."], "caution": "Some of these results are doubtful; see the notes after them.", "structure": {"cell": {"a": 4.38, "c": 5.36}, "sites": [["Ti", "2a", 0, 0, 0], ["Ir", "2c", "1/3", "2/3", 0.25], ["Al", "2d", "1/3", "2/3", 0.75]], "relaxed_in": "r²SCAN", "before_relaxation": {"source": "a calculated one from the Alexandria database", "space_group": "P6_3/mmc", "cell": {"a": 4.42, "c": 5.312}, "sites": [["Ti", "2a", 0, 0, 0], ["Ir", "2c", "1/3", "2/3", 0.25], ["Al", "2d", "1/3", "2/3", 0.75]]}}, "values": {"formation_energy_eV_per_atom": -0.859, "energy_above_hull_meV_per_atom": 106, "cohesive_energy_eV_per_atom": 5.99, "band_gap_eV": 0.0, "states_at_fermi_level_per_eV_per_atom": 0.47, "unenhanced_sommerfeld_coefficient_mJ_per_K2_per_mol_of_atoms": 1.11, "density_g_per_cm3": 9.96, "volume_Å3_per_atom": 14.84, "magnetic_order": "ferromagnetic", "kind_of_order_is_decided_in_this_method": false, "net_moment_μB_per_formula_unit": 0.44, "formation_energy_with_spin_orbit_eV_per_atom": -0.853, "band_gap_with_spin_orbit_eV": 0.0, "states_at_fermi_level_with_spin_orbit_per_eV_per_atom": 0.47, "dimensions_of_bonding": 3, "is_polar": false, "nearest_neighbours_Å": {"Ir–Al": 2.53, "Ti–Ti": 2.68}, "neighbours": {"Ti": "2 Ti at 2.68 Å, 6 Al at 2.86 Å and 6 Ir at 2.86 Å", "Ir": "5 Al (3 at 2.53 and 2 at 2.68 Å) and 6 Ti at 2.86 Å", "Al": "5 Ir (3 at 2.53 and 2 at 2.68 Å) and 6 Ti at 2.86 Å"}, "shortest_distances_of_other_pairs_Å": {"Ir–Ir": 3.68, "Al–Al": 3.68}, "lowest_mixture_of_other_formulas": [{"formula": "Ti13Ir8Al9", "space_group": "R3m", "share_of_atoms": 0.432, "formation_energy_eV_per_atom": -0.921, "structure_is_by_analogy": true}, {"formula": "Ir2TiAl", "space_group": "I4/mmm", "share_of_atoms": 0.321, "formation_energy_eV_per_atom": -1.078, "structure_is_from": "OQMD"}, {"formula": "Ti8Ir7Al15", "space_group": "Imm2", "share_of_atoms": 0.247, "formation_energy_eV_per_atom": -0.896, "structure_is_by_analogy": true}], "energy_above_that_mixture_meV_per_atom": 106}, "notes_on_the_results": {"notes": ["Another structure of this formula, one from OQMD in space group P-62m, lies 89 meV per atom below the crystal. That structure has a formation energy of −0.948 eV per atom and 15.1 Å³ per atom, and is listed with 9 atoms in its primitive cell. On its own mesh of k-points, that structure's gap is zero in r²SCAN.", "The magnetic order is undecided, since the lowest states are too close to rank with confidence. DFT often gives a metal weak moments that the real one lacks, so this one's may not be real."]}, "run_times": {"relaxation_and_ground_state": ["The learned potential PET-MAD, first guess at the structure, which DFT may not use (6 atoms): 12 s on 4 vCPUs (AMD EPYC).", "r²SCAN single point, 8 runs: from 5 s (6 atoms, 135 k-points, spin-polarised) to 27 s (12 atoms, 224 k-points, spin-polarised, light settings) on 4 vCPUs (Intel Xeon), summing to 1.9 min.", "r²SCAN single point, 3 runs (12 atoms, spin-polarised): from 16 s (256 k-points, light settings) to 31 s (864 k-points) on 16 vCPUs, summing to 74 s.", "r²SCAN relaxation, 5 runs (spin-polarised): from 8 s (6 atoms, 1,089 k-points, 5 steps) to 40 s (12 atoms, 864 k-points, 5 steps) on 16 vCPUs (Intel Xeon), summing to 1.7 min.", "r²SCAN single point, 2 runs (spin-polarised, light settings): 30 s (6 atoms, 448 k-points) and 60 s (12 atoms, 224 k-points) on 4 vCPUs (Intel Xeon).", "r²SCAN single point with band energies (6 atoms, 12×12×12 k-mesh, bands at 201 k-points, spin-polarised): 8 s on 16 vCPUs (Intel Xeon).", "r²SCAN single point with density of states (6 atoms, 294 k-points, 2,352-point k-mesh for the density of states, spin-polarised): 16 s on 4 vCPUs (Intel Xeon).", "r²SCAN+SOC single point with density of states (6 atoms, 294 k-points, 2,352-point k-mesh for the density of states): 17 s on 16 vCPUs (Intel Xeon).", "Together these used 69 vCPU-minutes."]}}